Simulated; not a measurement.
{"formula": "YSc9Zr2", "space_group": "P4/mmm", "property": "magnetic moments under pressure", "method": {"name": "r²SCAN, from cells of slightly less and more volume with the shape and atoms relaxed, at 0 K", "program": "dft", "known_error": "In our tests of r²SCAN on three strongly magnetic metals, the net moment's fall with pressure was within 12% of the measured one in two of them, but three times too small in YFe₂, and in 29 crystals whose d ln m/d ln V was 1 or more, another meta-GGA found no magnetic order in half, and typically differed by a factor of two in the rest."}, "notes": ["The remaining notes are on the crystal's structure and ground state.", "r²SCAN can give a metal moments that are too large, or that the real one lacks, and can choose the wrong order."], "caution": "The crystal's structure or ground state is in some doubt; see the notes after the results.", "structure": {"cell": {"a": 4.724, "c": 13.654}, "sites": [["Y", "1a", 0, 0, 0], ["Sc", "1c", 0.5, 0.5, 0], ["Sc", "2e", 0, 0.5, 0.5], ["Sc", "2h", 0.5, 0.5, 0.3379], ["Sc", "4i", 0, 0.5, 0.1798], ["Zr", "2g", 0, 0, 0.3367]], "relaxed_in": "r²SCAN", "starting_structure": "a calculated one from the Alexandria database"}, "values": {"log_moment_slope_with_log_volume": 1.0, "hydrostatic_bulk_modulus_GPa": 56.5}, "ground_state": {"method": "r²SCAN", "program": "dft", "energy_above_hull_meV_per_atom": 81, "magnetic_order": "antiferromagnetic"}, "notes_on_the_results": {"notes": ["With 2% less and more volume (steps of 0.02 in ln V), and the shape and atoms relaxed, in the same magnetic order, the pressure changes by +1.16 and −1.10 GPa, which is a bulk modulus of 56.5 GPa. Each 1% of volume changes a by 0.36% and c by 0.29%.", "The integral of the spin density's size, which is 0.67 μB per atom, changes by −2.22% when squeezed and by +1.77% when stretched, so d ln m/d ln V is 1.00.", "The remaining notes are on the crystal's structure and ground state.", "In its magnetic order, a distortion shifts atoms by up to 0.08 Å, which is averaged out in the structure that is given."]}, "run_times": {"this_property": ["r²SCAN relaxation in a fixed cell, 5 runs (24 atoms, 144 k-points, spin-polarised): from 1.7 min (1 step) to 5.9 min (3 steps) on 16 vCPUs, summing to 20 min."]}}